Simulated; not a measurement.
{"conductor": "RuAl (CsCl type)", "grain_boundary": "asymmetric 52.2° boundary (3 -4 0)/(2 -11 10) (Σ75)", "guest": "O", "series": ["One O atom in each repeat of the asymmetric 52.2° boundary (3 -4 0)/(2 -11 10) (Σ75) of RuAl (CsCl type)"], "method_of_the_energies": "Plane-wave PAW DFT in our DFT code, at 0 K, without vibrations or spin–orbit coupling. The periodic cell has 312 atoms, and two boundaries about 16 Å apart, which an inversion makes alike. r²SCAN relaxed its atoms (to 0.015 eV/Å, on a coarser mesh, and without the program's test for saddles) and its third vector. The energies are single points on a mesh of 16 k-points in the whole zone, in a single layer along the normal, with a Gaussian smearing of 0.15 eV extrapolated to none, and with the search for lower electronic states on. Those in PBEsol and RPBE are on r²SCAN's structures, scaled evenly to each method's own bulk volume. The plane waves fade out smoothly around 540 eV in r²SCAN, 510 eV in PBEsol and 510 eV in RPBE. The segregation energy is the cost of moving the guest to the boundary from the perfect crystal, so a negative one favours the boundary. In the perfect crystal the guest is taken as an added atom, and has the lowest of 1 form that r²SCAN relaxed, in holes that a learned potential proposed. That cell is fixed, and has 144 sites and 70 k-points. Any of the host's formula units that are gained or lost count at the bulk's energy. The clean boundary has the same cutoffs and k-points.", "method_of_the_resistance": "Landauer transmission at zero bias between two semi-infinite perfect crystals, from plane-wave PAW DFT in our DFT code, in r²SCAN, PBEsol and LAK (the meta-GGA of Lebeda, Aschebrock and Kümmel), all on one structure. The junction's potential comes from a slab of 459 atoms, with about 15 Å or more of each crystal, k-points that span 38 Å or more, a Gaussian smearing of 0.1 eV and no search for lower electronic states. Each crystal's potential comes from a bulk run of its own. The plane waves fade out smoothly around 540 eV in r²SCAN, 510 eV in PBEsol and 570 eV in LAK. The conductance per area, G, is averaged over the electrons' energies at 300 K, with the atoms at rest, and is summed over 50 inequivalent k-points in r²SCAN, on a fixed mesh of 12×8. With G₁ and G₂ the perfect crystals' ballistic conductances, the specific resistance is 1/G − (1/G₁ + 1/G₂)/2, a formula that takes the arriving electrons' directions to be randomised. 1 fΩ m² is 10⁻¹⁵ Ω m². The junction is one boundary of the periodic cell, cut midway to the next on each side, and not relaxed again. The program's second, refined self-consistent run was left out.", "structure_found_by": "The clean boundary is the lowest that r²SCAN relaxed after a search on learned potentials. The learned potential PET-MAD relaxed one O atom in each of 222 of the boundary's holes, which gave 127 unlike sites that lie within 4 Å of its plane and beside a disturbed atom. This series takes that potential's three lowest, and others spread evenly over its ranks. This one was number 115 from the lowest, and r²SCAN relaxed it, with no annealing. The guests repeat with the cell.", "tests": "For three lone O and C atoms at such boundaries in Ru and Cu, finer meshes at the boundary changed the segregation energy by at most 0.025 eV (2.5%). A finer sum over k-points, with 15 Å of each crystal in place of 11, changed the added resistance by at most 3% of itself. Thicker grains weren't tested with a guest. Without one, grains about 1.7 times as thick changed the resistance by 7% in MoSi2, by 4% in Cu and by under 2% in seven other conductors. On 15 ordered grain boundaries in 11 conductors, 25 Å of each crystal in the slab changed the resistance by at most 0.5%. As a second code, SIESTA with TBtrans repeated 21 of our smaller general boundaries and faults in PBEsol, on the same structures and by the same formula. Of those, 9 had guests, and all were drawn at random. Our DFT code's whole resistance differed from SIESTA's by a median 0.9%, and by at most 19%.", "lab_check": "We found no usable measurement of what a known amount of an impurity adds to a boundary's resistance. On elemental metals' clean boundaries this method missed its lab check, as in earlier studies, since real polycrystals resisted up to several times as much. These energies haven't been compared with measurements.", "geometry": {"chosen": "At random, from the boundaries with unlike planes on the two sides that fit a small periodic cell, are turned by over 15° and lie over 10° from a symmetric one, leaving out those near Σ3 to Σ11. It stands for a general boundary, but isn't a draw from a real film's.", "lower grain": {"plane": "(3 -4 0)", "along_x": "[0 0 -1]"}, "upper grain": {"plane": "(2 -11 10)", "along_x": "[-1 -2 -2]"}, "disorientation_deg": 52.2, "that_smallest_equivalent_rotation's_axis_from_the_boundary's_normal_deg": 90, "sigma": 75, "largest_strain_of_either_grain_in_the_plane_percent": 0.0, "r²SCAN_lattice_constants_A": [2.983, 2.983, 2.983]}, "guests_per_nm2": 0.75, "segregation_energy_eV": {"r²SCAN": 0.47, "PBEsol": 0.41, "RPBE": 0.38}, "resistance": {"r²SCAN": {"specific_resistance_fOhm_m2": 1.51, "conductance_per_fOhm_m2": 0.445, "perfect_crystal's_ballistic_conductance_per_fOhm_m2": {"lower grain": 1.36, "upper grain": 1.36}, "percent_of_channels_reflected": {"lower grain": 67.2, "upper grain": 67.3}, "percent_that_must_reflect_for_want_of_a_channel_at_the_same_wavevector_of_this_cell": {"lower grain": 4.0, "upper grain": 4.0}, "change_in_the_resistance_on_every_other_k_point_percent": -0.7}, "PBEsol": {"specific_resistance_fOhm_m2": 1.42, "conductance_per_fOhm_m2": 0.4634, "perfect_crystal's_ballistic_conductance_per_fOhm_m2": {"lower grain": 1.36, "upper grain": 1.37}, "percent_of_channels_reflected": {"lower grain": 66.0, "upper grain": 66.1}, "percent_that_must_reflect_for_want_of_a_channel_at_the_same_wavevector_of_this_cell": {"lower grain": 4.0, "upper grain": 4.0}, "change_in_the_resistance_on_every_other_k_point_percent": -0.4}, "LAK": {"specific_resistance_fOhm_m2": 1.61, "conductance_per_fOhm_m2": 0.4253, "perfect_crystal's_ballistic_conductance_per_fOhm_m2": {"lower grain": 1.35, "upper grain": 1.36}, "percent_of_channels_reflected": {"lower grain": 68.5, "upper grain": 68.7}, "percent_that_must_reflect_for_want_of_a_channel_at_the_same_wavevector_of_this_cell": {"lower grain": 4.0, "upper grain": 4.0}, "change_in_the_resistance_on_every_other_k_point_percent": 0.1}}, "its_range_across_methods_as_percent_of_their_mean": 12.5, "resistivity_that_one_such_boundary_across_a_line_every_10_nm_would_add_uOhm_cm": {"r²SCAN": 15.1, "PBEsol": 14.2, "LAK": 16.1}, "the_clean_boundary": {"r²SCAN_energy_J_m2": 1.7, "specific_resistance_fOhm_m2": {"r²SCAN": 1.34, "PBEsol": 1.28, "LAK": 1.41}}, "added_resistance": {"fOhm_m2": {"r²SCAN": 0.171, "PBEsol": 0.146, "LAK": 0.201}, "as_percent_of_the_clean": {"r²SCAN": 12.8, "PBEsol": 11.4, "LAK": 14.2}, "agreement": "Every method has the resistance rise.", "fOhm_m2_on_every_other_k_point": {"r²SCAN": 0.171, "PBEsol": 0.146, "LAK": 0.202}}, "the_boundary": {"about": "In r²SCAN, against the perfect crystal with as many atoms. An atom is disturbed if its dozen or so nearest neighbours lie, as a root mean square, over 0.26 Å from their places on either side, where one of the wrong element counts as missing. Those counts, the distances and the holes are of the host's atoms alone. A guest's neighbours reach to 1.25 times its shortest bond to another element, allowing for the atoms' sizes.", "guests": [{"height_over_the_boundary's_plane_A": -2.5, "neighbours_A": [["Al", 1.81], ["Al", 1.86], ["Ru", 2.12], ["Ru", 2.15], ["Ru", 2.18], ["Ru", 2.23]], "Voronoi_volume_A3": 8.6}], "the_guest_in_the_bulk": {"sort": "an added atom", "neighbours_A": [["Al", 1.81], ["Al", 1.81], ["Ru", 2.16], ["Ru", 2.16], ["Ru", 2.16], ["Ru", 2.16]], "Voronoi_volume_A3": 8.4}, "farthest_that_a_host_atom_moved_A": 0.34, "with_the_guests": {"repeat's_area_A2": 133.5, "excess_volume_A3_per_A2": 0.41, "disturbed_atoms_per_nm2": 36.7, "thickness_of_their_layer_A": 6.2, "change_in_pairs_within_2.78_A_per_nm2": {"Al–Al": 6.7, "Al–Ru": -36.7, "Ru–Ru": 9.7}, "shortest_distances_A": {"Al–Al": {"here": 2.49, "in_the_bulk": 2.98}, "Al–Ru": {"here": 2.4, "in_the_bulk": 2.58}, "Ru–Ru": {"here": 2.33, "in_the_bulk": 2.98}}, "roomiest_hole's_distance_to_its_atoms_A": {"here": 2.21, "in_the_bulk": 1.67}}, "clean": {"repeat's_area_A2": 133.5, "excess_volume_A3_per_A2": 0.36, "disturbed_atoms_per_nm2": 35.2, "thickness_of_their_layer_A": 5.2, "change_in_pairs_within_2.78_A_per_nm2": {"Al–Al": 6.7, "Al–Ru": -33.0, "Ru–Ru": 10.5}, "shortest_distances_A": {"Al–Al": {"here": 2.46, "in_the_bulk": 2.98}, "Al–Ru": {"here": 2.38, "in_the_bulk": 2.58}, "Ru–Ru": {"here": 2.37, "in_the_bulk": 2.98}}, "roomiest_hole's_distance_to_its_atoms_A": {"here": 2.21, "in_the_bulk": 1.67}}}, "structure": {"repeat_in_the_plane_A": [[8.9491, 0.0, 0.0], [-2.983, 14.9152, 0.0]], "lower_crystal": {"fills_the_heights_below_A": -0.149, "vectors_A": [[-2.983, 0.0, 0.0], [0.0, -14.9152, 0.0], [0.0, -4.1763, 0.5966]], "atoms_A": [["Ru", 4.475, 7.458, 0.0], ["Al", 2.983, 9.546, -0.298]]}, "atoms_between_A": [["Ru", 4.476, 7.456, -0.005], ["Ru", -1.492, 7.458, 0.0], ["Ru", 1.49, 7.46, 0.005], ["Al", 2.982, 5.363, 0.258], ["Al", 5.968, 5.363, 0.265], ["Al", -0.007, 5.368, 0.277], ["Ru", 1.484, 3.28, 0.613], ["Ru", 4.471, 3.28, 0.616], ["Ru", 7.453, 3.283, 0.623], ["Al", -0.022, 1.199, 0.925], ["Al", 5.966, 1.199, 0.934], ["Al", 2.985, 1.204, 0.935], ["Ru", 1.486, 14.017, 1.163], ["Ru", 4.472, 14.012, 1.164], ["Ru", -1.491, 14.024, 1.172], ["Al", -0.007, 11.926, 1.459], ["Al", 5.982, 11.932, 1.468], ["Al", 2.985, 11.927, 1.478], ["Ru", 4.495, 9.85, 1.813], ["Ru", 1.492, 9.847, 1.816], ["Ru", -1.489, 9.841, 1.82], ["Al", 3.008, 7.76, 2.086], ["Al", 0.001, 7.754, 2.09], ["Al", 5.968, 7.754, 2.091], ["Ru", 1.507, 5.661, 2.341], ["Ru", 4.477, 5.65, 2.344], ["Ru", 7.449, 5.657, 2.356], ["Al", 2.974, 3.567, 2.708], ["Al", -0.016, 3.583, 2.724], ["Al", 5.96, 3.573, 2.725], ["Ru", 1.457, 1.501, 3.002], ["Ru", 4.469, 1.483, 3.042], ["Ru", 7.436, 1.489, 3.052], ["Al", 2.97, 14.294, 3.228], ["Al", 5.944, 14.314, 3.245], ["Al", -0.014, 14.323, 3.25], ["Ru", 1.464, 12.231, 3.552], ["Ru", 4.498, 12.226, 3.554], ["Ru", -1.481, 12.227, 3.563], ["Al", 3.015, 10.122, 3.904], ["Al", -0.005, 10.15, 3.941], ["Al", 5.991, 10.15, 3.949], ["Ru", 1.527, 8.075, 4.155], ["Ru", -1.482, 8.066, 4.177], ["Ru", 4.504, 8.06, 4.199], ["Al", 0.025, 5.969, 4.353], ["Al", 3.03, 5.966, 4.397], ["Al", 5.942, 5.96, 4.401], ["Ru", 4.444, 3.879, 4.811], ["Ru", 1.479, 3.907, 4.817], ["Ru", 7.443, 3.91, 4.845], ["Al", 2.913, 1.838, 5.073], ["Al", -0.028, 1.858, 5.158], ["Al", 5.933, 1.876, 5.177], ["Ru", -1.544, 14.646, 5.312], ["Ru", 4.455, 14.668, 5.362], ["Ru", 1.418, 14.667, 5.365], ["Al", 2.972, 12.292, 5.447], ["Al", 6.037, 12.506, 5.61], ["Al", -0.01, 12.5, 5.64], ["Ru", 1.508, 10.451, 6.053], ["Ru", 4.544, 10.448, 6.097], ["Ru", -1.468, 10.451, 6.111], ["Al", 0.051, 8.378, 6.206], ["Al", 3.055, 8.396, 6.285], ["Al", 6.023, 8.36, 6.316], ["Ru", 7.514, 6.226, 6.413], ["Ru", 1.53, 6.278, 6.417], ["Ru", 4.53, 6.236, 6.546], ["O", 2.894, 13.722, 6.551], ["Al", 5.874, 4.152, 6.913], ["Al", 2.937, 4.249, 6.934], ["Al", 0.032, 4.171, 6.954], ["Al", 2.809, 0.05, 7.282], ["Ru", 4.256, 2.188, 7.316], ["Al", 8.902, 0.082, 7.34], ["Ru", 1.455, 2.16, 7.348], ["Ru", 7.406, 2.232, 7.436], ["Al", 5.851, 0.342, 7.595], ["Ru", 4.507, 12.801, 7.642], ["Ru", -1.484, 12.886, 7.832], ["Ru", 1.408, 12.865, 7.975], ["Al", 0.097, 10.737, 8.163], ["Al", 3.037, 10.693, 8.175], ["Al", 0.11, 6.541, 8.336], ["Al", 6.033, 10.709, 8.344], ["Al", 3.017, 6.611, 8.378], ["Al", 6.155, 6.49, 8.391], ["Ru", 1.564, 8.643, 8.394], ["Ru", -1.297, 8.597, 8.426], ["Ru", 4.625, 8.603, 8.549], ["Ru", 1.188, 0.461, 9.515], ["Ru", 5.742, 13.247, 9.6], ["Ru", 4.288, 4.803, 9.608], ["Ru", 3.267, 13.95, 9.608], ["Ru", 0.206, 3.307, 9.629], ["Al", 0.726, 14.706, 9.635], ["Al", 2.74, 2.681, 9.643], ["Ru", 5.244, 1.828, 9.644], ["Al", 7.686, 1.188, 9.75], ["Al", 6.706, 3.885, 9.876], ["Al", 1.542, 5.397, 10.34], ["Ru", -1.132, 6.153, 10.365], ["Ru", 2.904, 7.586, 10.581], ["Ru", 1.966, 10.344, 10.617], ["Al", 0.382, 8.238, 10.636], ["Al", 5.344, 6.973, 10.695], ["Ru", 6.823, 9.075, 10.696], ["Al", 4.392, 9.631, 10.904], ["Al", -0.429, 11.006, 11.108], ["Ru", 6.071, 11.61, 11.227], ["Ru", 1.191, 12.96, 11.267], ["Al", 3.614, 12.304, 11.384], ["Al", -1.258, 13.755, 11.474], ["Ru", 5.161, 14.506, 11.675], ["Ru", 3.121, 0.986, 11.676], ["Al", 5.6, 0.284, 11.734], ["Al", 0.646, 1.732, 11.761], ["Al", 4.622, 3.064, 11.874], ["Ru", 7.101, 2.357, 11.921], ["Ru", 2.146, 3.731, 12.005], ["Al", -0.366, 4.41, 12.164], ["Ru", 6.053, 5.119, 12.277], ["Al", 3.55, 5.805, 12.372], ["Ru", 1.023, 6.55, 12.508], ["Al", 7.45, 7.283, 12.653], ["Al", 2.46, 8.685, 12.818], ["Ru", 4.944, 7.954, 12.85], ["Ru", 0.006, 9.321, 12.909], ["Ru", 4.039, 10.689, 13.172], ["Al", 6.513, 9.972, 13.196], ["Al", 1.548, 11.377, 13.24], ["Ru", -0.931, 12.102, 13.344], ["Al", 5.541, 12.777, 13.547], ["Ru", 3.073, 13.489, 13.556], ["Al", 0.608, 14.179, 13.572], ["Ru", 1.086, -0.016, 13.701], ["Al", 7.522, 0.702, 13.91], ["Ru", 5.055, 1.396, 13.911], ["Al", 2.581, 2.066, 13.965], ["Ru", 0.111, 2.757, 14.079], ["Al", 6.568, 3.456, 14.21], ["Ru", 4.075, 4.135, 14.238], ["Al", 1.584, 4.835, 14.344], ["Ru", -0.92, 5.542, 14.482], ["Al", 5.544, 6.205, 14.62], ["Ru", 3.035, 6.943, 14.683], ["Al", 0.542, 7.65, 14.814], ["Ru", 7.011, 8.303, 14.983], ["Ru", 2.033, 9.715, 15.125], ["Al", 4.517, 9.039, 15.132], ["Al", -0.446, 10.404, 15.258], ["Ru", 6.02, 11.106, 15.397], ["Al", 3.534, 11.793, 15.452], ["Ru", 1.051, 12.489, 15.502], ["Al", -1.431, 13.197, 15.629], ["Ru", 5.034, 13.896, 15.77], ["Al", 2.554, 14.587, 15.817]], "upper_crystal": {"fills_the_heights_above_A": 15.867, "vectors_A": [[-8.9491, 0.0, 0.0], [2.983, -14.9152, 0.0], [3.9774, 1.3921, 0.1989]], "atoms_A": [["Ru", 8.023, -1.024, 15.718], ["Al", 5.537, -0.328, 15.817]]}}, "run_times": ["relaxations of the guest in the boundary's holes, on the learned potential PET-MAD (312 atoms): 1,432 s on 32 vCPUs (AMD EPYC).", "r²SCAN relaxation of the boundary with its guest, in our DFT code (312 atoms): 514 s on 32 vCPUs (AMD EPYC 9755).", "r²SCAN single points of the grains' perfect crystals, in our DFT code, 2 runs (2 atoms): 7 to 11 s each on one H200.", "r²SCAN relaxation of the clean boundary, in our DFT code (310 atoms): 16 s on one H200.", "relaxations of the guest in the perfect crystal's holes, on the learned potential PET-MAD (145 atoms): 108 s on 32 vCPUs (AMD EPYC).", "r²SCAN relaxation of the guest in the perfect crystal, in our DFT code (145 atoms): 10 s on one H200.", "r²SCAN single point of the perfect supercell, in our DFT code, 2 runs (144 atoms): 10 to 57 s each on one H200.", "r²SCAN single point of the guest in the perfect crystal, in our DFT code (145 atoms): 59 s on one H200.", "PBEsol relaxation of the bulk, in our DFT code (2 atoms): 6 s on 16 vCPUs (AMD EPYC).", "PBEsol single point of the guest in the perfect crystal, in our DFT code (145 atoms): 39 s on one H200.", "PBEsol single point of the perfect supercell, in our DFT code (144 atoms): 30 s on one H200.", "RPBE relaxation of the bulk, in our DFT code (2 atoms): 6 s on 16 vCPUs (AMD EPYC).", "RPBE single point of the guest in the perfect crystal, in our DFT code (145 atoms): 38 s on one H200.", "RPBE single point of the perfect supercell, in our DFT code (144 atoms): 30 s on one H200.", "r²SCAN single point of the bicrystal with its guests, in our DFT code (312 atoms): 183 s on one H100.", "PBEsol single point of the bicrystal with its guests, in our DFT code (312 atoms): 71 s on one H100.", "PBEsol single points of the grains' perfect crystals, in our DFT code (2 atoms): 10 s on one H200.", "RPBE single point of the bicrystal with its guests, in our DFT code (312 atoms): 83 s on one H100.", "RPBE single points of the grains' perfect crystals, in our DFT code (2 atoms): 10 s on one H200.", "r²SCAN single point of the bicrystal, in our DFT code (310 atoms): 264 s on one H100.", "PBEsol single point of the bicrystal, in our DFT code (310 atoms): 63 s on one H200.", "RPBE single point of the bicrystal, in our DFT code (310 atoms): 69 s on one H200.", "r²SCAN transmission in our DFT code (459 atoms): 846 s on one H100.", "PBEsol transmission in our DFT code (459 atoms): 720 s on one H100.", "LAK transmission in our DFT code (459 atoms): 912 s on one H100.", "r²SCAN transmission in our DFT code (458 atoms): 410 s on one H200.", "PBEsol transmission in our DFT code (458 atoms): 364 s on one H200.", "LAK transmission in our DFT code (458 atoms): 441 s on one H200.", "r²SCAN relaxation of the boundary with its guests taken out again, in our DFT code (310 atoms): 17 s on one H100."]}